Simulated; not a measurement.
{"material": "amorphous Zr₀.₆Lu₀.₄O₁.₅₄N₀.₁₇ on 4H-SiC", "family": "amorphous insulators on GaN and silicon carbide", "design": {"channel": "4H-SiC", "host": "Zr", "guest": "Lu", "share": 0.4, "nitrogen": 0.1}, "what": "one periodic stack of amorphous Zr₀.₆Lu₀.₄O₁.₅₄N₀.₁₇ and 4H-SiC(0001), with two interfaces", "formula": "Lu14Zr21C120H24N8O63Si120", "method": "Quenched from the melt with the learned potential PET-MAD, and partly relaxed in r²SCAN with the channel's inner planes held. The barriers use this stack's line-up, HSE06 edges for the channel, and dielectric-dependent PBE0 edges for the vibrating glass. The channel is two mirrored halves, whose backs are capped with hydrogen and face each other across a gap.", "check_against_measurements": {"summary": "Barriers for holes were compared with 18 photoemission values from three groups, mostly of simple oxides on GaN. A change of insulator within one group's values was 0.63 eV off, against 1.03 eV for predicting no change, but among the metal oxides alone it was hardly better than predicting no change. Barriers for electrons failed the same check (1.6 eV off, no better than no change), and oxynitrides, the interface's own dipole and the other properties are unchecked.", "properties": {"barrier for holes": {"bar": "missed, with an error in a change of 0.63 eV, where 0.5 was allowed and predicting no change gives 1.03", "least_change_taken_as_resolved": "0.65 eV"}}, "failed": {"barrier for electrons": "an error in a change of 1.63 eV, against a bar of 0.50 and 1.60 for predicting no change"}}, "known_limit": "Against 12 measured cases on GaN and SiC, ten of this method's conduction edges were within about 0.8 eV, as often high as low. MgO's was about 3 eV too low, and that of an oxide of Al and Ti 1.5 eV too high. So a change in the barrier for electrons between insulators was no better than predicting none.", "caveats": ["By our own rule, a cell is partly crystallised if its cations' strongest Bragg peak is over half a perfect crystal's. Glassy ones have 0.15 to 0.4 of it, and some lie between.", "The hybrid's gaps of these glasses can miss those of real films by about 2 eV either way. Silica's is 9.9 eV against a measured 8.9 (Afanas'ev and Stesmans, 2000), and MgO's barriers on GaN are 2.3 eV for holes and 0.1 for electrons, against a measured 1.2 and 2.8 (Supardan and colleagues, 2019)."], "quench_ps": 13.8, "partly_crystallised": false, "strongest_bragg_peak_of_the_cations": 0.397, "barriers_ev": {"electrons": 0.425, "holes": 1.394}, "r2scan_gap_at_one_k_point_ev": 1.742, "largest_force_left_ev_angstrom": 0.092, "structure_from_learned_potential": {"lattice_angstrom": [[9.228, 5.328, 0.0], [-9.228, 5.328, 0.0], [0.0, 0.0, 44.365]], "sites_fractional": [["Si", 0.0007, 0.4978, 0.6177], ["Si", 0.1656, 0.8375, 0.6175], ["Si", 0.0007, 0.0043, 0.6167], ["Si", 0.1736, 0.3362, 0.6163], ["Si", 0.334, 0.6702, 0.6184], ["Si", 0.3338, 0.1691, 0.6164], ["Si", 0.5044, 0.5054, 0.617], ["Si", 0.6667, 0.8356, 0.6177], ["Si", 0.5011, 0.0024, 0.62], ["Si", 0.6676, 0.3327, 0.6189], ["Si", 0.8349, 0.6696, 0.6167], ["Si", 0.8357, 0.1703, 0.619], ["C", 0.1661, 0.6688, 0.6046], ["C", 0.3345, 0.0013, 0.6041], ["C", 0.1683, 0.1685, 0.6025], ["C", 0.3366, 0.5056, 0.6034], ["C", 0.4995, 0.8358, 0.6042], ["C", 0.5027, 0.3356, 0.6038], ["C", 0.6699, 0.6711, 0.6031], ["C", 0.8328, 0.0027, 0.6039], ["C", 0.667, 0.1673, 0.6045], ["C", 0.834, 0.5001, 0.6043], ["C", 0.0008, 0.8361, 0.603], ["C", 0.0035, 0.3343, 0.6035], ["Si", 0.1666, 0.667, 0.5613], ["Si", 0.3339, 0.0001, 0.5612], ["Si", 0.1668, 0.1669, 0.5604], ["Si", 0.3339, 0.5014, 0.5609], ["Si", 0.4998, 0.834, 0.5613], ["Si", 0.5008, 0.3336, 0.5611], ["Si", 0.6672, 0.6676, 0.5607], ["Si", 0.8328, 0.0005, 0.5612], ["Si", 0.6664, 0.1665, 0.5616], ["Si", 0.8331, 0.4995, 0.5612], ["Si", 0.0001, 0.8337, 0.5606], ["Si", 0.0003, 0.3332, 0.561], ["C", 0.1667, 0.5, 0.5469], ["C", 0.3333, 0.8333, 0.5469], ["C", 0.1667, 1.0, 0.5469], ["C", 0.3333, 0.3333, 0.5469], ["C", 0.5, 0.6667, 0.5469], ["C", 0.5, 0.1667, 0.5469], ["C", 0.6667, 0.5, 0.5469], ["C", 0.8333, 0.8333, 0.5469], ["C", 0.6667, 1.0, 0.5469], ["C", 0.8333, 0.3333, 0.5469], ["C", 0.0, 0.6667, 0.5469], ["C", 0.0, 0.1667, 0.5469], ["Si", 0.1667, 0.5, 0.5042], ["Si", 0.3333, 0.8333, 0.5042], ["Si", 0.1667, 1.0, 0.5042], ["Si", 0.3333, 0.3333, 0.5042], ["Si", 0.5, 0.6667, 0.5042], ["Si", 0.5, 0.1667, 0.5042], ["Si", 0.6667, 0.5, 0.5042], ["Si", 0.8333, 0.8333, 0.5042], ["Si", 0.6667, 1.0, 0.5042], ["Si", 0.8333, 0.3333, 0.5042], ["Si", 0.0, 0.6667, 0.5042], ["Si", 0.0, 0.1667, 0.5042], ["C", 0.1667, 0.6667, 0.49], ["C", 0.3333, 0.0, 0.49], ["C", 0.1667, 0.1667, 0.49], ["C", 0.3333, 0.5, 0.49], ["C", 0.5, 0.8333, 0.49], ["C", 0.5, 0.3333, 0.49], ["C", 0.6667, 0.6667, 0.49], ["C", 0.8333, 0.0, 0.49], ["C", 0.6667, 0.1667, 0.49], ["C", 0.8333, 0.5, 0.49], ["C", 0.0, 0.8333, 0.49], ["C", 0.0, 0.3333, 0.49], ["Si", 0.1667, 0.6667, 0.4474], ["Si", 0.3333, 0.0, 0.4474], ["Si", 0.1667, 0.1667, 0.4474], ["Si", 0.3333, 0.5, 0.4474], ["Si", 0.5, 0.8333, 0.4474], ["Si", 0.5, 0.3333, 0.4474], ["Si", 0.6667, 0.6667, 0.4474], ["Si", 0.8333, 0.0, 0.4474], ["Si", 0.6667, 0.1667, 0.4474], ["Si", 0.8333, 0.5, 0.4474], ["Si", 0.0, 0.8333, 0.4474], ["Si", 0.0, 0.3333, 0.4474], ["C", 1.0, 0.5, 0.4334], ["C", 0.1667, 0.8333, 0.4334], ["C", 0.0, 0.0, 0.4334], ["C", 0.1667, 0.3333, 0.4334], ["C", 0.3333, 0.6667, 0.4334], ["C", 0.3333, 0.1667, 0.4334], ["C", 0.5, 0.5, 0.4334], ["C", 0.6667, 0.8333, 0.4334], ["C", 0.5, 1.0, 0.4334], ["C", 0.6667, 0.3333, 0.4334], ["C", 0.8333, 0.6667, 0.4334], ["C", 0.8333, 0.1667, 0.4334], ["Si", 1.0, 0.5, 0.3907], ["Si", 0.1667, 0.8333, 0.3907], ["Si", 0.0, 0.0, 0.3907], ["Si", 0.1667, 0.3333, 0.3907], ["Si", 0.3333, 0.6667, 0.3907], ["Si", 0.3333, 0.1667, 0.3907], ["Si", 0.5, 0.5, 0.3907], ["Si", 0.6667, 0.8333, 0.3907], ["Si", 0.5, 1.0, 0.3907], ["Si", 0.6667, 0.3333, 0.3907], ["Si", 0.8333, 0.6667, 0.3907], ["Si", 0.8333, 0.1667, 0.3907], ["C", 0.1667, 0.6667, 0.3765], ["C", 0.3333, 0.0, 0.3765], ["C", 0.1667, 0.1667, 0.3765], ["C", 0.3333, 0.5, 0.3765], ["C", 0.5, 0.8333, 0.3765], ["C", 0.5, 0.3333, 0.3765], ["C", 0.6667, 0.6667, 0.3765], ["C", 0.8333, 0.0, 0.3765], ["C", 0.6667, 0.1667, 0.3765], ["C", 0.8333, 0.5, 0.3765], ["C", 0.0, 0.8333, 0.3765], ["C", 0.0, 0.3333, 0.3765], ["H", 0.1667, 0.6667, 0.3524], ["H", 0.3333, 0.0, 0.3524], ["H", 0.1667, 0.1667, 0.3524], ["H", 0.3333, 0.5, 0.3524], ["H", 0.5, 0.8333, 0.3524], ["H", 0.5, 0.3333, 0.3524], ["H", 0.6667, 0.6667, 0.3524], ["H", 0.8333, 0.0, 0.3524], ["H", 0.6667, 0.1667, 0.3524], ["H", 0.8333, 0.5, 0.3524], ["H", 0.0, 0.8333, 0.3524], ["H", 0.0, 0.3333, 0.3524], ["Si", 0.0004, 0.5015, 0.0004], ["Si", 0.161, 0.8291, 0.0003], ["Si", 0.0027, 0.0009, 0.0002], ["Si", 0.1637, 0.3375, 0.0004], ["Si", 0.3327, 0.6712, 0.9977], ["Si", 0.3298, 0.1656, 0.9968], ["Si", 0.4916, 0.4978, 0.9987], ["Si", 0.6692, 0.8377, 0.9996], ["Si", 0.4993, 0.0019, 0.998], ["Si", 0.6644, 0.3399, 0.9988], ["Si", 0.8308, 0.6694, 0.9978], ["Si", 0.8374, 0.1677, 0.0], ["C", 0.1672, 0.667, 0.0148], ["C", 0.332, 0.0002, 0.0129], ["C", 0.1677, 0.1704, 0.0139], ["C", 0.3311, 0.504, 0.0139], ["C", 0.5006, 0.8368, 0.0132], ["C", 0.4961, 0.3332, 0.0134], ["C", 0.6623, 0.6661, 0.013], ["C", 0.8348, 0.0013, 0.0147], ["C", 0.667, 0.17, 0.0122], ["C", 0.8322, 0.5031, 0.0134], ["C", 0.9968, 0.8322, 0.0145], ["C", 0.9982, 0.3343, 0.0151], ["Si", 0.1666, 0.6662, 0.0567], ["Si", 0.3334, 0.0004, 0.0558], ["Si", 0.1674, 0.1674, 0.0562], ["Si", 0.3333, 0.5011, 0.0563], ["Si", 0.4997, 0.8338, 0.056], ["Si", 0.499, 0.3331, 0.056], ["Si", 0.6658, 0.6663, 0.0559], ["Si", 0.8336, 0.0001, 0.0567], ["Si", 0.6664, 0.1672, 0.0558], ["Si", 0.8335, 0.5008, 0.0561], ["Si", 0.9991, 0.8327, 0.0565], ["Si", 0.9997, 0.3337, 0.057], ["C", 0.1667, 0.5, 0.0708], ["C", 0.3333, 0.8333, 0.0708], ["C", 0.1667, 1.0, 0.0708], ["C", 0.3333, 0.3333, 0.0708], ["C", 0.5, 0.6667, 0.0708], ["C", 0.5, 0.1667, 0.0708], ["C", 0.6667, 0.5, 0.0708], ["C", 0.8333, 0.8333, 0.0708], ["C", 0.6667, 1.0, 0.0708], ["C", 0.8333, 0.3333, 0.0708], ["C", 0.0, 0.6667, 0.0708], ["C", 0.0, 0.1667, 0.0708], ["Si", 0.1667, 0.5, 0.1135], ["Si", 0.3333, 0.8333, 0.1135], ["Si", 0.1667, 1.0, 0.1135], ["Si", 0.3333, 0.3333, 0.1135], ["Si", 0.5, 0.6667, 0.1135], ["Si", 0.5, 0.1667, 0.1135], ["Si", 0.6667, 0.5, 0.1135], ["Si", 0.8333, 0.8333, 0.1135], ["Si", 0.6667, 1.0, 0.1135], ["Si", 0.8333, 0.3333, 0.1135], ["Si", 0.0, 0.6667, 0.1135], ["Si", 0.0, 0.1667, 0.1135], ["C", 0.1667, 0.6667, 0.1277], ["C", 0.3333, 0.0, 0.1277], ["C", 0.1667, 0.1667, 0.1277], ["C", 0.3333, 0.5, 0.1277], ["C", 0.5, 0.8333, 0.1277], ["C", 0.5, 0.3333, 0.1277], ["C", 0.6667, 0.6667, 0.1277], ["C", 0.8333, 0.0, 0.1277], ["C", 0.6667, 0.1667, 0.1277], ["C", 0.8333, 0.5, 0.1277], ["C", 0.0, 0.8333, 0.1277], ["C", 0.0, 0.3333, 0.1277], ["Si", 0.1667, 0.6667, 0.1703], ["Si", 0.3333, 0.0, 0.1703], ["Si", 0.1667, 0.1667, 0.1703], ["Si", 0.3333, 0.5, 0.1703], ["Si", 0.5, 0.8333, 0.1703], ["Si", 0.5, 0.3333, 0.1703], ["Si", 0.6667, 0.6667, 0.1703], ["Si", 0.8333, 0.0, 0.1703], ["Si", 0.6667, 0.1667, 0.1703], ["Si", 0.8333, 0.5, 0.1703], ["Si", 0.0, 0.8333, 0.1703], ["Si", 0.0, 0.3333, 0.1703], ["C", 1.0, 0.5, 0.1843], ["C", 0.1667, 0.8333, 0.1843], ["C", 0.0, 0.0, 0.1843], ["C", 0.1667, 0.3333, 0.1843], ["C", 0.3333, 0.6667, 0.1843], ["C", 0.3333, 0.1667, 0.1843], ["C", 0.5, 0.5, 0.1843], ["C", 0.6667, 0.8333, 0.1843], ["C", 0.5, 1.0, 0.1843], ["C", 0.6667, 0.3333, 0.1843], ["C", 0.8333, 0.6667, 0.1843], ["C", 0.8333, 0.1667, 0.1843], ["Si", 1.0, 0.5, 0.227], ["Si", 0.1667, 0.8333, 0.227], ["Si", 0.0, 0.0, 0.227], ["Si", 0.1667, 0.3333, 0.227], ["Si", 0.3333, 0.6667, 0.227], ["Si", 0.3333, 0.1667, 0.227], ["Si", 0.5, 0.5, 0.227], ["Si", 0.6667, 0.8333, 0.227], ["Si", 0.5, 1.0, 0.227], ["Si", 0.6667, 0.3333, 0.227], ["Si", 0.8333, 0.6667, 0.227], ["Si", 0.8333, 0.1667, 0.227], ["C", 0.1667, 0.6667, 0.2412], ["C", 0.3333, 0.0, 0.2412], ["C", 0.1667, 0.1667, 0.2412], ["C", 0.3333, 0.5, 0.2412], ["C", 0.5, 0.8333, 0.2412], ["C", 0.5, 0.3333, 0.2412], ["C", 0.6667, 0.6667, 0.2412], ["C", 0.8333, 0.0, 0.2412], ["C", 0.6667, 0.1667, 0.2412], ["C", 0.8333, 0.5, 0.2412], ["C", 0.0, 0.8333, 0.2412], ["C", 0.0, 0.3333, 0.2412], ["H", 0.1667, 0.6667, 0.2653], ["H", 0.3333, 0.0, 0.2653], ["H", 0.1667, 0.1667, 0.2653], ["H", 0.3333, 0.5, 0.2653], ["H", 0.5, 0.8333, 0.2653], ["H", 0.5, 0.3333, 0.2653], ["H", 0.6667, 0.6667, 0.2653], ["H", 0.8333, 0.0, 0.2653], ["H", 0.6667, 0.1667, 0.2653], ["H", 0.8333, 0.5, 0.2653], ["H", 0.0, 0.8333, 0.2653], ["H", 0.0, 0.3333, 0.2653], ["O", 0.6216, 0.2428, 0.8927], ["O", 0.4204, 0.887, 0.9002], ["O", 0.4203, 0.3648, 0.8997], ["N", 0.3213, 0.1609, 0.9579], ["O", 0.3298, 0.1692, 0.6535], ["O", 0.0908, 0.9694, 0.7695], ["O", 0.6628, 0.3526, 0.9618], ["O", 0.988, 0.2018, 0.7727], ["Zr", 0.9388, 0.342, 0.7501], ["Zr", 0.6204, 0.1824, 0.8091], ["O", 0.6946, 0.5594, 0.7683], ["Zr", 0.9497, 0.8525, 0.8059], ["O", 0.461, 0.2019, 0.7069], ["N", 0.7398, 0.5592, 0.885], ["O", 0.5107, 0.5113, 0.6531], ["Zr", 0.3162, 0.4933, 0.7495], ["Zr", 0.1327, 0.5648, 0.9335], ["O", 0.234, 0.3496, 0.7149], ["Zr", 0.5126, 0.8123, 0.9325], ["O", 0.7021, 0.0264, 0.9148], ["O", 0.008, 0.9989, 0.9642], ["Lu", 0.2177, 0.8147, 0.8673], ["O", 0.1605, 0.8455, 0.6553], ["O", 0.8858, 0.9013, 0.8876], ["Zr", 0.5091, 0.8162, 0.6843], ["Lu", 0.4747, 0.9412, 0.7556], ["O", 0.0008, 0.0035, 0.6531], ["Lu", 0.2808, 0.4354, 0.865], ["O", 0.4639, 0.6692, 0.7204], ["Lu", 0.6133, 0.0387, 0.8739], ["Zr", 0.3276, 0.0224, 0.6851], ["O", 0.6384, 0.8747, 0.852], ["Lu", 0.7775, 0.5094, 0.689], ["O", 0.2665, 0.7908, 0.77], ["O", 0.0866, 0.8861, 0.8412], ["Zr", 0.6897, 0.1663, 0.6868], ["O", 0.1499, 0.8107, 0.9643], ["Zr", 0.7019, 0.7203, 0.8709], ["Zr", 0.8386, 0.4486, 0.8756], ["O", 0.0081, 0.588, 0.8507], ["Zr", 0.9593, 0.8505, 0.6845], ["O", 0.3319, 0.6801, 0.6563], ["O", 0.4691, 0.4797, 0.9618], ["Lu", 0.1029, 0.5971, 0.8077], ["O", 0.4106, 0.3939, 0.77], ["Zr", 0.6673, 0.7016, 0.7447], ["Lu", 0.9675, 0.0391, 0.7431], ["Lu", 0.1415, 0.6633, 0.6857], ["O", 0.1092, 0.3963, 0.8313], ["O", 0.9093, 0.412, 0.9148], ["Lu", 0.2951, 0.9586, 0.9345], ["N", 0.9792, 0.6913, 0.7107], ["O", 0.2637, 0.233, 0.8502], ["O", 0.3088, 0.851, 0.7108], ["O", 0.6731, 0.3299, 0.6565], ["O", 0.8141, 0.6622, 0.9616], ["O", 0.5859, 0.6937, 0.9094], ["Zr", 0.0379, 0.3163, 0.6829], ["O", 0.5031, 0.0054, 0.96], ["O", 0.9658, 0.0486, 0.8289], ["O", 0.224, 0.4888, 0.9063], ["O", 0.5047, 0.1431, 0.7696], ["Zr", 0.2737, 0.2967, 0.9352], ["Zr", 0.5667, 0.5141, 0.8083], ["O", 0.7595, 0.3362, 0.7191], ["Zr", 0.4971, 0.7713, 0.82], ["O", 0.5722, 0.3421, 0.8276], ["O", 0.0051, 0.4891, 0.655], ["O", 0.6072, 0.9847, 0.7143], ["O", 0.7582, 0.6978, 0.824], ["Lu", 0.5745, 0.3425, 0.7466], ["O", 0.1584, 0.3499, 0.9637], ["O", 0.601, 0.5051, 0.7121], ["O", 0.8414, 0.6754, 0.6539], ["Lu", 0.6483, 0.5311, 0.9319], ["O", 0.2637, 0.035, 0.8883], ["Lu", 0.8875, 0.0159, 0.9309], ["O", 0.9927, 0.7009, 0.7849], ["O", 0.1927, 0.3376, 0.6534], ["O", 0.8093, 0.8689, 0.7707], ["O", 0.8106, 0.8499, 0.7121], ["O", 0.1378, 0.9919, 0.7094], ["Zr", 0.9405, 0.223, 0.817], ["O", 0.8517, 0.1696, 0.9634], ["O", 0.6786, 0.8531, 0.9627], ["O", 0.1454, 0.4905, 0.7685], ["Zr", 0.0829, 0.0462, 0.8682], ["O", 0.653, 0.8305, 0.6548], ["N", 0.4797, 0.5812, 0.8403], ["Zr", 0.1137, 0.8135, 0.7487], ["O", 0.5886, 0.9751, 0.7969], ["O", 0.5073, 0.6729, 0.7783], ["Lu", 0.3941, 0.3568, 0.6846], ["O", 0.7793, 0.2167, 0.8452], ["O", 0.0718, 0.4742, 0.7116], ["Lu", 0.7206, 0.2221, 0.9362], ["O", 0.4648, 0.068, 0.8442], ["N", 0.8444, 0.1861, 0.6576], ["O", 0.0956, 0.1688, 0.9061], ["N", 0.3338, 0.6823, 0.9589], ["O", 0.9069, 0.1846, 0.7164], ["N", 0.4987, 0.0031, 0.6597], ["Zr", 0.4397, 0.226, 0.8684], ["O", 0.1404, 0.7219, 0.9092], ["O", 0.3016, 0.7296, 0.8326], ["N", 0.8252, 0.321, 0.7883]]}, "structure_after_r2scan": {"lattice_angstrom": [[9.228, 5.328, 0.0], [-9.228, 5.328, 0.0], [0.0, 0.0, 44.365]], "sites_fractional": [["Si", 0.9972, 0.5006, 0.6176], ["Si", 0.1658, 0.8343, 0.6178], ["Si", 0.0012, 0.0042, 0.6183], ["Si", 0.1748, 0.3369, 0.6164], ["Si", 0.3346, 0.6679, 0.6177], ["Si", 0.3328, 0.166, 0.6171], ["Si", 0.5033, 0.5057, 0.6173], ["Si", 0.6682, 0.8346, 0.6176], ["Si", 0.5006, 0.9988, 0.6196], ["Si", 0.6652, 0.3317, 0.6184], ["Si", 0.8328, 0.667, 0.6173], ["Si", 0.8362, 0.1704, 0.619], ["C", 0.1667, 0.6678, 0.6043], ["C", 0.3341, 0.9994, 0.6041], ["C", 0.1677, 0.167, 0.603], ["C", 0.3364, 0.5045, 0.6029], ["C", 0.5006, 0.834, 0.6039], ["C", 0.5001, 0.3344, 0.6041], ["C", 0.6697, 0.67, 0.6031], ["C", 0.8344, 0.0026, 0.6043], ["C", 0.6669, 0.1664, 0.6045], ["C", 0.8308, 0.4992, 0.6036], ["C", 0.0002, 0.8353, 0.6041], ["C", 0.0036, 0.3361, 0.6042], ["Si", 0.1668, 0.6668, 0.5612], ["Si", 0.3337, 0.9997, 0.5612], ["Si", 0.1666, 0.1663, 0.5608], ["Si", 0.3339, 0.5011, 0.5607], ["Si", 0.5, 0.8336, 0.5612], ["Si", 0.5001, 0.3334, 0.5612], ["Si", 0.6673, 0.6673, 0.5608], ["Si", 0.8334, 0.0005, 0.5614], ["Si", 0.6665, 0.1662, 0.5615], ["Si", 0.8323, 0.4994, 0.561], ["Si", 1.0, 0.8338, 0.5612], ["Si", 0.0005, 0.3336, 0.5613], ["C", 0.1667, 0.5, 0.5469], ["C", 0.3333, 0.8333, 0.5469], ["C", 0.1667, 1.0, 0.5469], ["C", 0.3333, 0.3333, 0.5469], ["C", 0.5, 0.6667, 0.5469], ["C", 0.5, 0.1667, 0.5469], ["C", 0.6667, 0.5, 0.5469], ["C", 0.8333, 0.8333, 0.5469], ["C", 0.6667, 1.0, 0.5469], ["C", 0.8333, 0.3333, 0.5469], ["C", 0.0, 0.6667, 0.5469], ["C", 0.0, 0.1667, 0.5469], ["Si", 0.1667, 0.5, 0.5042], ["Si", 0.3333, 0.8333, 0.5042], ["Si", 0.1667, 1.0, 0.5042], ["Si", 0.3333, 0.3333, 0.5042], ["Si", 0.5, 0.6667, 0.5042], ["Si", 0.5, 0.1667, 0.5042], ["Si", 0.6667, 0.5, 0.5042], ["Si", 0.8333, 0.8333, 0.5042], ["Si", 0.6667, 1.0, 0.5042], ["Si", 0.8333, 0.3333, 0.5042], ["Si", 0.0, 0.6667, 0.5042], ["Si", 0.0, 0.1667, 0.5042], ["C", 0.1667, 0.6667, 0.49], ["C", 0.3333, 0.0, 0.49], ["C", 0.1667, 0.1667, 0.49], ["C", 0.3333, 0.5, 0.49], ["C", 0.5, 0.8333, 0.49], ["C", 0.5, 0.3333, 0.49], ["C", 0.6667, 0.6667, 0.49], ["C", 0.8333, 0.0, 0.49], ["C", 0.6667, 0.1667, 0.49], ["C", 0.8333, 0.5, 0.49], ["C", 0.0, 0.8333, 0.49], ["C", 0.0, 0.3333, 0.49], ["Si", 0.1667, 0.6667, 0.4474], ["Si", 0.3333, 0.0, 0.4474], ["Si", 0.1667, 0.1667, 0.4474], ["Si", 0.3333, 0.5, 0.4474], ["Si", 0.5, 0.8333, 0.4474], ["Si", 0.5, 0.3333, 0.4474], ["Si", 0.6667, 0.6667, 0.4474], ["Si", 0.8333, 0.0, 0.4474], ["Si", 0.6667, 0.1667, 0.4474], ["Si", 0.8333, 0.5, 0.4474], ["Si", 0.0, 0.8333, 0.4474], ["Si", 0.0, 0.3333, 0.4474], ["C", 1.0, 0.5, 0.4334], ["C", 0.1667, 0.8333, 0.4334], ["C", 0.0, 0.0, 0.4334], ["C", 0.1667, 0.3333, 0.4334], ["C", 0.3333, 0.6667, 0.4334], ["C", 0.3333, 0.1667, 0.4334], ["C", 0.5, 0.5, 0.4334], ["C", 0.6667, 0.8333, 0.4334], ["C", 0.5, 1.0, 0.4334], ["C", 0.6667, 0.3333, 0.4334], ["C", 0.8333, 0.6667, 0.4334], ["C", 0.8333, 0.1667, 0.4334], ["Si", 1.0, 0.5, 0.3907], ["Si", 0.1667, 0.8333, 0.3907], ["Si", 0.0, 0.0, 0.3907], ["Si", 0.1667, 0.3333, 0.3907], ["Si", 0.3333, 0.6667, 0.3907], ["Si", 0.3333, 0.1667, 0.3907], ["Si", 0.5, 0.5, 0.3907], ["Si", 0.6667, 0.8333, 0.3907], ["Si", 0.5, 1.0, 0.3907], ["Si", 0.6667, 0.3333, 0.3907], ["Si", 0.8333, 0.6667, 0.3907], ["Si", 0.8333, 0.1667, 0.3907], ["C", 0.1667, 0.6667, 0.3765], ["C", 0.3333, 0.0, 0.3765], ["C", 0.1667, 0.1667, 0.3765], ["C", 0.3333, 0.5, 0.3765], ["C", 0.5, 0.8333, 0.3765], ["C", 0.5, 0.3333, 0.3765], ["C", 0.6667, 0.6667, 0.3765], ["C", 0.8333, 0.0, 0.3765], ["C", 0.6667, 0.1667, 0.3765], ["C", 0.8333, 0.5, 0.3765], ["C", 0.0, 0.8333, 0.3765], ["C", 0.0, 0.3333, 0.3765], ["H", 0.1667, 0.6667, 0.3524], ["H", 0.3333, 0.0, 0.3524], ["H", 0.1667, 0.1667, 0.3524], ["H", 0.3333, 0.5, 0.3524], ["H", 0.5, 0.8333, 0.3524], ["H", 0.5, 0.3333, 0.3524], ["H", 0.6667, 0.6667, 0.3524], ["H", 0.8333, 0.0, 0.3524], ["H", 0.6667, 0.1667, 0.3524], ["H", 0.8333, 0.5, 0.3524], ["H", 0.0, 0.8333, 0.3524], ["H", 0.0, 0.3333, 0.3524], ["Si", 0.9978, 0.4992, 0.0087], ["Si", 0.1593, 0.8286, 0.0004], ["Si", 0.0018, 0.9983, 0.0007], ["Si", 0.1666, 0.335, 0.9995], ["Si", 0.3347, 0.6669, 0.9975], ["Si", 0.3302, 0.1603, 0.9969], ["Si", 0.4927, 0.4932, 0.9988], ["Si", 0.6687, 0.833, 0.0001], ["Si", 0.4994, 0.9976, 0.9984], ["Si", 0.6636, 0.3328, 0.9992], ["Si", 0.8305, 0.668, 0.9984], ["Si", 0.8354, 0.1615, 0.0001], ["C", 0.1671, 0.6648, 0.0143], ["C", 0.3318, 0.9961, 0.0132], ["C", 0.1679, 0.1685, 0.0135], ["C", 0.3316, 0.5003, 0.0136], ["C", 0.5001, 0.8328, 0.0132], ["C", 0.4972, 0.3294, 0.0133], ["C", 0.6619, 0.6624, 0.0133], ["C", 0.8341, 0.9979, 0.015], ["C", 0.6671, 0.166, 0.0126], ["C", 0.8306, 0.4997, 0.0139], ["C", 0.9962, 0.83, 0.0149], ["C", 0.9989, 0.3316, 0.0143], ["Si", 0.1677, 0.6668, 0.0575], ["Si", 0.3332, 1.0, 0.0559], ["Si", 0.1681, 0.1675, 0.0561], ["Si", 0.3338, 0.5003, 0.0561], ["Si", 0.4999, 0.8329, 0.056], ["Si", 0.4986, 0.3319, 0.0559], ["Si", 0.6656, 0.666, 0.056], ["Si", 0.833, 0.9991, 0.0568], ["Si", 0.6658, 0.1657, 0.056], ["Si", 0.8321, 0.5003, 0.0573], ["Si", 0.9988, 0.8329, 0.0567], ["Si", 0.0001, 0.3324, 0.0577], ["C", 0.1667, 0.5, 0.0708], ["C", 0.3333, 0.8333, 0.0708], ["C", 0.1667, 1.0, 0.0708], ["C", 0.3333, 0.3333, 0.0708], ["C", 0.5, 0.6667, 0.0708], ["C", 0.5, 0.1667, 0.0708], ["C", 0.6667, 0.5, 0.0708], ["C", 0.8333, 0.8333, 0.0708], ["C", 0.6667, 1.0, 0.0708], ["C", 0.8333, 0.3333, 0.0708], ["C", 0.0, 0.6667, 0.0708], ["C", 0.0, 0.1667, 0.0708], ["Si", 0.1667, 0.5, 0.1135], ["Si", 0.3333, 0.8333, 0.1135], ["Si", 0.1667, 1.0, 0.1135], ["Si", 0.3333, 0.3333, 0.1135], ["Si", 0.5, 0.6667, 0.1135], ["Si", 0.5, 0.1667, 0.1135], ["Si", 0.6667, 0.5, 0.1135], ["Si", 0.8333, 0.8333, 0.1135], ["Si", 0.6667, 1.0, 0.1135], ["Si", 0.8333, 0.3333, 0.1135], ["Si", 0.0, 0.6667, 0.1135], ["Si", 0.0, 0.1667, 0.1135], ["C", 0.1667, 0.6667, 0.1277], ["C", 0.3333, 0.0, 0.1277], ["C", 0.1667, 0.1667, 0.1277], ["C", 0.3333, 0.5, 0.1277], ["C", 0.5, 0.8333, 0.1277], ["C", 0.5, 0.3333, 0.1277], ["C", 0.6667, 0.6667, 0.1277], ["C", 0.8333, 0.0, 0.1277], ["C", 0.6667, 0.1667, 0.1277], ["C", 0.8333, 0.5, 0.1277], ["C", 0.0, 0.8333, 0.1277], ["C", 0.0, 0.3333, 0.1277], ["Si", 0.1667, 0.6667, 0.1703], ["Si", 0.3333, 0.0, 0.1703], ["Si", 0.1667, 0.1667, 0.1703], ["Si", 0.3333, 0.5, 0.1703], ["Si", 0.5, 0.8333, 0.1703], ["Si", 0.5, 0.3333, 0.1703], ["Si", 0.6667, 0.6667, 0.1703], ["Si", 0.8333, 0.0, 0.1703], ["Si", 0.6667, 0.1667, 0.1703], ["Si", 0.8333, 0.5, 0.1703], ["Si", 0.0, 0.8333, 0.1703], ["Si", 0.0, 0.3333, 0.1703], ["C", 1.0, 0.5, 0.1843], ["C", 0.1667, 0.8333, 0.1843], ["C", 0.0, 0.0, 0.1843], ["C", 0.1667, 0.3333, 0.1843], ["C", 0.3333, 0.6667, 0.1843], ["C", 0.3333, 0.1667, 0.1843], ["C", 0.5, 0.5, 0.1843], ["C", 0.6667, 0.8333, 0.1843], ["C", 0.5, 1.0, 0.1843], ["C", 0.6667, 0.3333, 0.1843], ["C", 0.8333, 0.6667, 0.1843], ["C", 0.8333, 0.1667, 0.1843], ["Si", 1.0, 0.5, 0.227], ["Si", 0.1667, 0.8333, 0.227], ["Si", 0.0, 0.0, 0.227], ["Si", 0.1667, 0.3333, 0.227], ["Si", 0.3333, 0.6667, 0.227], ["Si", 0.3333, 0.1667, 0.227], ["Si", 0.5, 0.5, 0.227], ["Si", 0.6667, 0.8333, 0.227], ["Si", 0.5, 1.0, 0.227], ["Si", 0.6667, 0.3333, 0.227], ["Si", 0.8333, 0.6667, 0.227], ["Si", 0.8333, 0.1667, 0.227], ["C", 0.1667, 0.6667, 0.2412], ["C", 0.3333, 0.0, 0.2412], ["C", 0.1667, 0.1667, 0.2412], ["C", 0.3333, 0.5, 0.2412], ["C", 0.5, 0.8333, 0.2412], ["C", 0.5, 0.3333, 0.2412], ["C", 0.6667, 0.6667, 0.2412], ["C", 0.8333, 0.0, 0.2412], ["C", 0.6667, 0.1667, 0.2412], ["C", 0.8333, 0.5, 0.2412], ["C", 0.0, 0.8333, 0.2412], ["C", 0.0, 0.3333, 0.2412], ["H", 0.1667, 0.6667, 0.2653], ["H", 0.3333, 0.0, 0.2653], ["H", 0.1667, 0.1667, 0.2653], ["H", 0.3333, 0.5, 0.2653], ["H", 0.5, 0.8333, 0.2653], ["H", 0.5, 0.3333, 0.2653], ["H", 0.6667, 0.6667, 0.2653], ["H", 0.8333, 0.0, 0.2653], ["H", 0.6667, 0.1667, 0.2653], ["H", 0.8333, 0.5, 0.2653], ["H", 0.0, 0.8333, 0.2653], ["H", 0.0, 0.3333, 0.2653], ["O", 0.634, 0.2228, 0.8918], ["O", 0.4265, 0.863, 0.9001], ["O", 0.428, 0.3391, 0.8998], ["N", 0.3243, 0.1488, 0.9582], ["O", 0.3313, 0.1586, 0.6543], ["O", 0.1188, 0.9394, 0.7718], ["O", 0.6704, 0.3439, 0.9621], ["O", 0.0159, 0.178, 0.7738], ["Zr", 0.9575, 0.3076, 0.7493], ["Zr", 0.6368, 0.1582, 0.8088], ["O", 0.7138, 0.5339, 0.7683], ["Zr", 0.9672, 0.8193, 0.8066], ["O", 0.4779, 0.1817, 0.7058], ["N", 0.756, 0.5424, 0.8875], ["O", 0.5086, 0.5171, 0.6533], ["Zr", 0.3406, 0.4755, 0.7498], ["Zr", 0.1449, 0.5334, 0.9307], ["O", 0.2697, 0.3392, 0.7156], ["Zr", 0.5178, 0.7889, 0.9318], ["O", 0.7033, 0.0061, 0.9155], ["O", 0.0087, 0.9959, 0.9649], ["Lu", 0.2283, 0.785, 0.8673], ["O", 0.1614, 0.8359, 0.6558], ["O", 0.8942, 0.8803, 0.8886], ["Zr", 0.5147, 0.8018, 0.6842], ["Lu", 0.4952, 0.9191, 0.7546], ["O", 0.0047, 0.0098, 0.6555], ["Lu", 0.296, 0.4101, 0.8628], ["O", 0.4862, 0.6637, 0.7214], ["Lu", 0.622, 0.0119, 0.8731], ["Zr", 0.3276, 0.0031, 0.685], ["O", 0.6456, 0.8464, 0.852], ["Lu", 0.8076, 0.4969, 0.6879], ["O", 0.291, 0.7647, 0.77], ["O", 0.0962, 0.856, 0.8434], ["Zr", 0.6767, 0.1537, 0.685], ["O", 0.1462, 0.8076, 0.9647], ["Zr", 0.7137, 0.6972, 0.8706], ["Zr", 0.8469, 0.4273, 0.8772], ["O", 0.0172, 0.556, 0.8513], ["Zr", 0.9715, 0.837, 0.684], ["O", 0.3361, 0.6741, 0.6556], ["O", 0.4707, 0.4707, 0.9618], ["Lu", 0.1105, 0.5555, 0.8085], ["O", 0.4292, 0.3707, 0.7711], ["Zr", 0.6887, 0.6795, 0.7441], ["Lu", 0.9962, 0.0105, 0.7452], ["Lu", 0.15, 0.6314, 0.6857], ["O", 0.12, 0.3648, 0.831], ["O", 0.9189, 0.3897, 0.9168], ["Lu", 0.3006, 0.9368, 0.9347], ["N", 0.9973, 0.6778, 0.7107], ["O", 0.274, 0.2048, 0.8501], ["O", 0.319, 0.8313, 0.7103], ["O", 0.6638, 0.3248, 0.656], ["O", 0.8143, 0.6545, 0.9624], ["O", 0.5954, 0.6744, 0.9095], ["Zr", 0.0323, 0.2507, 0.6824], ["O", 0.5065, 0.0, 0.9605], ["O", 0.9775, 0.0154, 0.8293], ["O", 0.2507, 0.4788, 0.9042], ["O", 0.5259, 0.122, 0.7691], ["Zr", 0.2816, 0.2824, 0.9347], ["Zr", 0.585, 0.4892, 0.8076], ["O", 0.7703, 0.3143, 0.7189], ["Zr", 0.5067, 0.7434, 0.8193], ["O", 0.5895, 0.3177, 0.8281], ["O", 0.9867, 0.5066, 0.6542], ["O", 0.6191, 0.9771, 0.7123], ["O", 0.7759, 0.6691, 0.8255], ["Lu", 0.5904, 0.32, 0.7457], ["O", 0.1616, 0.3482, 0.9623], ["O", 0.6239, 0.4912, 0.7118], ["O", 0.838, 0.6688, 0.6547], ["Lu", 0.6537, 0.5148, 0.9328], ["O", 0.2731, 0.0105, 0.8889], ["Lu", 0.8932, 0.0012, 0.9298], ["O", 0.0125, 0.6689, 0.7858], ["O", 0.1976, 0.3377, 0.6531], ["O", 0.8335, 0.839, 0.772], ["O", 0.8285, 0.8324, 0.7132], ["O", 0.1469, 0.9809, 0.71], ["Zr", 0.9517, 0.1884, 0.8167], ["O", 0.8535, 0.1627, 0.9637], ["O", 0.6779, 0.8429, 0.9632], ["O", 0.1599, 0.4664, 0.766], ["Zr", 0.0925, 0.0195, 0.8685], ["O", 0.6617, 0.8312, 0.6547], ["N", 0.497, 0.5562, 0.8402], ["Zr", 0.1341, 0.784, 0.7497], ["O", 0.6022, 0.9487, 0.7969], ["O", 0.5297, 0.6489, 0.7787], ["Lu", 0.4245, 0.3524, 0.6836], ["O", 0.7891, 0.1811, 0.8446], ["O", 0.0648, 0.4238, 0.7065], ["Lu", 0.7126, 0.1986, 0.9365], ["O", 0.4733, 0.0409, 0.8443], ["N", 0.8444, 0.1819, 0.658], ["O", 0.1035, 0.1514, 0.9057], ["N", 0.3329, 0.6735, 0.9587], ["O", 0.9295, 0.1422, 0.7192], ["N", 0.497, 0.9911, 0.6591], ["Zr", 0.4487, 0.1986, 0.8676], ["O", 0.1469, 0.695, 0.9097], ["O", 0.3099, 0.6926, 0.8334], ["N", 0.8446, 0.2884, 0.7881]]}, "definitions": "The barrier for holes is the channel's valence edge less the insulator's, and that for electrons is the insulator's conduction edge less the channel's. By our own rule, the glass's valence edge passes over one filled level for every 20 anions, which in oxides usually puts it 0.2 to 0.7 eV under the highest, and with nitrogen can put it further. Its conduction edge passes over up to as many empty levels that are spread over fewer than ten atoms.", "run_times": ["r²SCAN and HSE06 on the channel's crystal (8 atoms): 8 s on 16 vCPUs (Intel Xeon).", "melt, quench and vibrations of the glass with PET-MAD, 6 runs (95 atoms): 1,114 to 2,303 s each on 4 vCPUs (AMD EPYC, Intel Xeon).", "r²SCAN relaxation of the glass in the DFT code, 6 runs (95 atoms): 210 to 683 s each on 16 vCPUs (Intel Xeon).", "levels of the glass in the DFT code, once with HSE06 and twice with dielectric-dependent PBE0, 6 runs (95 atoms): 514 to 1,696 s each on 16 vCPUs (Intel Xeon).", "melt and quench of the insulator on the channel with PET-MAD, 10 runs (274 atoms): 1,261 to 1,899 s each on 16 vCPUs (AMD EPYC).", "r²SCAN relaxation of the stack in the DFT code, 10 runs (370 atoms): 257 to 651 s each on 16 vCPUs (Intel Xeon)."]}